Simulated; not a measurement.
{"formula": "Ba6Ti5OS15", "space_group": "C222_1", "property": "effective masses", "method": {"name": "r²SCAN without spin–orbit coupling or phonons, as the bare bands' conductivity masses, averaged over each edge's carriers at 300 K", "program": "The DFT code and BoltzTraP2 26.3.1", "known_error": "In our tests against HSE06 with spin–orbit coupling, r²SCAN's mean masses were 8% off for the electrons of 12 semiconductors and 13% off for the holes of nine, which were mostly too light."}, "notes": ["A carrier's mass is the harmonic mean over directions.", "The distance to the next band is the least at one k-point, among the states within 0.1 eV of the edge."], "structure": {"cell": {"a": 6.742, "b": 15.74, "c": 23.926}, "sites": [["Ba", "8c", 0.1954, 0.1444, 0.0172], ["Ba", "8c", 0.2042, 0.3914, 0.836], ["Ba", "8c", 0.2179, 0.0986, 0.8223], ["Ti", "4a", 0.6715, 0, 0], ["Ti", "8c", 0.1915, 0.2431, 0.1955], ["Ti", "8c", 0.2346, 0.3713, 0.0948], ["O", "4b", 0, 0.2562, 0.25], ["S", "4b", 0, 0.7561, 0.25], ["S", "8c", 0.0253, 0.2615, 0.3837], ["S", "8c", 0.0469, 0.2365, 0.6096], ["S", "8c", 0.0509, 0.0139, 0.5726], ["S", "8c", 0.0497, 0.4832, 0.4264], ["S", "8c", 0.1986, 0.347, 0.994], ["S", "8c", 0.2082, 0.0993, 0.1966], ["S", "8c", 0.2125, 0.4118, 0.1911]], "relaxed_in": "r²SCAN", "starting_structure": "a calculated one from the Materials Project"}, "values": {"electron_mass_mₑ": 1.3, "electron_masses_by_direction_mₑ": {"along a": 0.78, "along b": 1.3, "along c": 3.2}, "electron_density_of_states_mass_mₑ": 1.4, "effective_density_of_conduction_states_at_300_K_per_cm3": 4.3e+19, "conduction_bottom_at": "Γ", "distance_to_the_next_conduction_band_eV": 0.0, "hole_mass_mₑ": 1.6, "hole_masses_by_direction_mₑ": {"along a": 0.83, "along c": 2.0, "along b": 7.9}, "hole_density_of_states_mass_mₑ": 2.6, "effective_density_of_valence_states_at_300_K_per_cm3": 1e+20, "valence_top_at": "Γ", "distance_to_the_next_valence_band_eV": 0.0}, "ground_state": {"method": "r²SCAN", "program": "dft", "energy_above_hull_meV_per_atom": 0, "magnetic_order": "none"}, "notes_on_the_results": {"notes": ["The remaining notes are on the crystal's structure and ground state.", "At its size, the gap in r²SCAN is typically 20 to 40% too narrow, by our tests, and can be under half the real one."]}, "run_times": {"this_property": ["r²SCAN single point with band energies, 6 runs (54 atoms, 24 k-points): from 52 s (bands at 18 k-points) to 7.7 min (bands at 320 k-points) on 16 vCPUs (AMD EPYC), summing to 26 min.", "BoltzTraP2, band interpolation and Boltzmann transport (54 atoms, 18 bands, 291 irreducible k-points): 10 s on 4 vCPUs (AMD EPYC).", "Together these used 6.9 vCPU-hours."]}}